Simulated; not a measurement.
{"formula": "Ba4SiP4", "space_group": "P4_2/nmc", "property": "electric field gradients and quadrupole couplings", "method": {"name": "r²SCAN+rVV10", "program": "dft", "known_error": "In our tests on 74 crystals, 83 quadrupole couplings of various elements lay typically 10% from the measured ones, and within 25% four times in five, though small ones can be far off."}, "notes": ["The gradients are for atoms at rest. Vzz is the tensor's principal value of largest size. A coupling is the size of eQVzz/h, for the isotope's tabulated quadrupole moment Q (Stone, IAEA, INDC(NDS)-0833, 2021)."], "caution": "Some of these results are doubtful; see the notes after them.", "values": {"sites": {"Ba": {"Vzz_1e21_V_per_m2": 6.04, "asymmetry": 0.94, "Vzz_axis": "at 65° to its shortest bond (to P)", "isotope": "137Ba", "quadrupole_coupling_size_MHz": 34.5, "highest_NQR_line_MHz": 19.6}, "Si": {"Vzz_1e21_V_per_m2": 0.24, "asymmetry": 0.0}, "P": {"Vzz_1e21_V_per_m2": 7.06, "asymmetry": 0.35}}}, "structure": {"origin_choice": 2, "cell": {"a": 9.114, "c": 6.65}, "sites": [["Ba", "8g", 0.25, 0.0203, 0.5718], ["Si", "2a", 0.75, 0.25, 0.75], ["P", "8g", 0.25, 0.538, 0.0604]], "relaxed_in": "r²SCAN+rVV10", "starting_structure": "a calculated one from the Alexandria database"}, "ground_state": {"method": "r²SCAN+rVV10", "program": "dft", "energy_above_hull_meV_per_atom": 32, "magnetic_order": "none"}, "notes_on_the_results": {"notes": ["Where the asymmetry is near 1, Vzz's sign and axis say little.", "The remaining notes are on the crystal's structure and ground state.", "The crystal lies 32 meV per atom above another structure of this formula, one from the Materials Project in space group P-43n.", "At its size, the gap in r²SCAN+rVV10 is typically 20 to 40% too narrow, by our tests, and can be under half the real one."]}, "run_times": {"this_property": ["r²SCAN+rVV10 single point with electric field gradients (18 atoms, 72 k-points): 27 s on 4 vCPUs (AMD EPYC)."]}}